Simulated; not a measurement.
{"formula": "Eu5Bi3", "space_group": "P6_3/mcm", "property": "magnetic moments under pressure", "method": {"name": "r²SCAN+rVV10, from cells of slightly less and more volume with the shape and atoms relaxed, at 0 K", "program": "dft", "known_error": "In our tests of r²SCAN on three strongly magnetic metals, the net moment's fall with pressure was within 12% of the measured one in two of them, but three times too small in YFe₂, and in 29 crystals whose d ln m/d ln V was 1 or more, another meta-GGA found no magnetic order in half, and typically differed by a factor of two in the rest."}, "notes": ["The values leave out spin–orbit coupling.", "The remaining notes are on the crystal's structure and ground state.", "A real form can lie above another if it is made at high pressure or temperature. DFT can also misrank two forms, as r²SCAN puts rutile above anatase, and hcp Co above bcc.", "r²SCAN can make the volume of a compound of divalent Eu 5% too small."], "caution": "The crystal's structure or ground state is in some doubt; see the notes after the results.", "structure": {"cell": {"a": 9.502, "c": 7.059}, "sites": [["Eu", "4d", "1/3", "2/3", 0], ["Eu", "6g", 0.2528, 0, 0.25], ["Bi", "6g", 0.6117, 0, 0.25]], "relaxed_in": "r²SCAN+rVV10", "starting_structure": "a measured one from the Crystallography Open Database"}, "values": {"log_moment_slope_with_log_volume": -0.01, "hydrostatic_bulk_modulus_GPa": 33.9}, "ground_state": {"method": "r²SCAN+rVV10", "program": "dft", "energy_above_hull_meV_per_atom": 10, "magnetic_order": "ferromagnetic"}, "notes_on_the_results": {"notes": ["With 2% less and more volume (steps of 0.02 in ln V), and the shape and atoms relaxed, in the same magnetic order, the pressure changes by +0.71 and −0.65 GPa, which is a bulk modulus of 33.9 GPa. Each 1% of volume changes a by 0.23% and c by 0.54%.", "The integral of the spin density's size, which is 4.61 μB per atom, changes by +0.01% when squeezed and by −0.01% when stretched, so d ln m/d ln V is −0.01. The net moment changes by +0.001 and −0.001 μB per formula unit.", "The remaining notes are on the crystal's structure and ground state.", "The crystal lies 10 meV per atom above another structure of this formula, one built by analogy with a form of Ca₅Bi₃, in space group Pnma.", "r²SCAN puts europium's filled 4f states too high, which often closes a gap, and then makes its magnetic order unreliable. In that functional the crystal's electrons nearly fill whole bands, so the real one may well be a semiconductor.", "Spin–orbit coupling takes the ground state's density of states at the Fermi level from 0.28 to 1.39 per eV per atom. So large a change may come from a sharp peak, and is then unreliable.", "r²SCAN+rVV10 can choose the wrong magnetic order in a metal."]}, "run_times": {"this_property": ["r²SCAN+rVV10 relaxation in a fixed cell, 5 runs (16 atoms, 189 k-points, spin-polarised): from 43 s (2 steps) to 2.2 min (3 steps) on 16 vCPUs, summing to 6.0 min."]}}